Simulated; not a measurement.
{"series": "Permittivity and gap: rutile TiO₂ with 1 Al for Ti and 1 F for O in 8 formula units, in the lowest arrangement found, as a (hkl) film at +2% biaxial strain", "what_changes": "the film's plane", "about": "These values are gathered from the members' own records, and the series may have further members that aren't given here. A pair of members is compared in the methods that have both. The methods disagree on it if two put it in opposite orders, each by more than any stated margin, and it's otherwise too close to tell if one is within that margin. Signs are counted likewise. A percentage is null where the mean size is within the margin. Agreement between methods doesn't show that they're right.", "quantities": [{"quantity": "1000 over the static permittivity normal to the film", "methods_and_checks": ["DFT in VASP at 0 K, in small ordered cells, from structures that the learned potential PET-MAD proposed. Each functional has its own relaxations. A ferroelectric cell's permittivity is that of one frozen domain. So a dopant or strain that makes it more polar can lower it here, and yet raise it at room temperature, by bringing the Curie point nearer. No such permittivity has a check against measurements. Of the checks against measurements that bear on such cells, r²SCAN+rVV10 passed 1 and missed 4, as the members' records say. It missed the check of changes with doping and alloying. A doped cell is one arrangement in one shape of cell, either of which can decide the sign of a change. Undoped rutile TiO₂ is much too soft here. Its permittivity in r²SCAN+rVV10 is about 270 along a and 440 along c, against a measured 90 and 167 at room temperature, and 115 and 251 at 4 K (Samara and Peercy). So it probably turns polar too readily with strain or dopants. In PBEsol even the stress-free crystal distorts, by its vibration at (½, ½, ¼), which the real one doesn't."], "members": [{"member": "(001)", "note": "By formal charges, its ions' shifts give a polarisation in µC/cm² of 9.8 in r²SCAN+rVV10, 11.1 in PBEsol and 10.1 in the LDA. Its own record lists a doubt.", "r²SCAN+rVV10": 6.8, "PBEsol": 4.0, "LDA": 6.5}, {"member": "(110)", "note": "By formal charges, its ions' shifts give a polarisation in µC/cm² of 2.2 in r²SCAN+rVV10, 3.2 in PBEsol and 1.6 in the LDA. Its own record lists a doubt.", "r²SCAN+rVV10": 13.8, "PBEsol": 13.1, "LDA": 14.0}], "agreement": {"margin": 0.4, "all methods": {"on_each_member's_sign": {"agree": 2, "disagree": 0}, "on_each_pair's_order": {"agree": 1, "disagree": 0}}, "PBEsol against r²SCAN+rVV10": {"on_each_member's_sign": {"agree": 2, "disagree": 0}, "on_each_pair's_order": {"agree": 1, "disagree": 0}, "mean_difference": -1.75, "mean_absolute_difference_as_percent_of_the_mean_size": 17.0, "mean_absolute_difference_in_changes_between_members_as_percent_of_their_mean_size": 30.0}, "LDA against r²SCAN+rVV10": {"on_each_member's_sign": {"agree": 2, "disagree": 0}, "on_each_pair's_order": {"agree": 1, "disagree": 0}, "mean_difference": -0.05, "mean_absolute_difference_as_percent_of_the_mean_size": 2.4, "mean_absolute_difference_in_changes_between_members_as_percent_of_their_mean_size": 7.1}}}, {"quantity": "1000 over the mean static permittivity", "methods_and_checks": ["DFT in VASP at 0 K, in small ordered cells, from structures that the learned potential PET-MAD proposed. Each functional has its own relaxations. A ferroelectric cell's permittivity is that of one frozen domain. So a dopant or strain that makes it more polar can lower it here, and yet raise it at room temperature, by bringing the Curie point nearer. No such permittivity has a check against measurements. Of the checks against measurements that bear on such cells, r²SCAN+rVV10 passed 1 and missed 4, as the members' records say. It missed the check of changes with doping and alloying. A doped cell is one arrangement in one shape of cell, either of which can decide the sign of a change. Undoped rutile TiO₂ is much too soft here. Its permittivity in r²SCAN+rVV10 is about 270 along a and 440 along c, against a measured 90 and 167 at room temperature, and 115 and 251 at 4 K (Samara and Peercy). So it probably turns polar too readily with strain or dopants. In PBEsol even the stress-free crystal distorts, by its vibration at (½, ½, ¼), which the real one doesn't."], "members": [{"member": "(001)", "note": "By formal charges, its ions' shifts give a polarisation in µC/cm² of 9.8 in r²SCAN+rVV10, 11.1 in PBEsol and 10.1 in the LDA. Its own record lists a doubt.", "r²SCAN+rVV10": 9.1, "PBEsol": 6.3, "LDA": 9.2}, {"member": "(110)", "note": "By formal charges, its ions' shifts give a polarisation in µC/cm² of 2.2 in r²SCAN+rVV10, 3.2 in PBEsol and 1.6 in the LDA. Its own record lists a doubt.", "r²SCAN+rVV10": 7.3, "PBEsol": 7.7, "LDA": 5.7}], "agreement": {"margin": 0.3, "all methods": {"on_each_member's_sign": {"agree": 2, "disagree": 0}, "on_each_pair's_order": {"agree": 0, "disagree": 1}}, "PBEsol against r²SCAN+rVV10": {"on_each_member's_sign": {"agree": 2, "disagree": 0}, "on_each_pair's_order": {"agree": 0, "disagree": 1}, "mean_difference": -1.2, "mean_absolute_difference_as_percent_of_the_mean_size": 19.5, "mean_absolute_difference_in_changes_between_members_as_percent_of_their_mean_size": 177.8}, "LDA against r²SCAN+rVV10": {"on_each_member's_sign": {"agree": 2, "disagree": 0}, "on_each_pair's_order": {"agree": 1, "disagree": 0}, "mean_difference": -0.75, "mean_absolute_difference_as_percent_of_the_mean_size": 10.4, "mean_absolute_difference_in_changes_between_members_as_percent_of_their_mean_size": 94.4}}}, {"quantity": "the permittivity between fields of ±1 MV/cm normal to the film", "methods_and_checks": ["DFT in VASP at 0 K, in small ordered cells, from structures that the learned potential PET-MAD proposed. Each functional has its own relaxations. Of the checks against measurements that bear on such cells, r²SCAN+rVV10 passed none and missed 1, as the members' records say. A doped cell is one arrangement in one shape of cell, either of which can decide the sign of a change."], "members": [{"member": "(001)", "note": "Its own record lists a doubt.", "r²SCAN+rVV10": 133.0, "PBEsol": 172.0, "LDA": 134.0}, {"member": "(110)", "note": "Its own record lists a doubt.", "r²SCAN+rVV10": 76.3, "PBEsol": 84.2, "LDA": 71.5}], "agreement": {"margin": 4.0, "all methods": {"on_each_member's_sign": {"agree": 2, "disagree": 0}, "on_each_pair's_order": {"agree": 1, "disagree": 0}}, "PBEsol against r²SCAN+rVV10": {"on_each_member's_sign": {"agree": 2, "disagree": 0}, "on_each_pair's_order": {"agree": 1, "disagree": 0}, "mean_difference": 23.5, "mean_absolute_difference_as_percent_of_the_mean_size": 22.4, "mean_absolute_difference_in_changes_between_members_as_percent_of_their_mean_size": 54.9}, "LDA against r²SCAN+rVV10": {"on_each_member's_sign": {"agree": 2, "disagree": 0}, "on_each_pair's_order": {"agree": 1, "disagree": 0}, "mean_difference": -1.9, "mean_absolute_difference_as_percent_of_the_mean_size": 2.8, "mean_absolute_difference_in_changes_between_members_as_percent_of_their_mean_size": 10.2}}}, {"quantity": "the gap, in eV", "methods_and_checks": ["DFT in VASP at 0 K, in small ordered cells, from structures that the learned potential PET-MAD proposed. Each functional has its own relaxations, but for the hybrids and any G₀W₀, which are on the r²SCAN+rVV10 structures. Of the checks against measurements that bear on such cells, HSE06 passed 1 and missed none, as the members' records say. A doped cell is one arrangement in one shape of cell, either of which can decide the sign of a change."], "members": [{"member": "(001)", "note": "Its own record lists a doubt.", "r²SCAN+rVV10": 2.47, "PBEsol": 2.13, "LDA": 2.07, "HSE06": 3.69, "dielectric-dependent hybrid": 3.53}, {"member": "(110)", "note": "Its own record lists a doubt.", "r²SCAN+rVV10": 2.47, "PBEsol": 2.13, "LDA": 2.07, "HSE06": 3.67, "dielectric-dependent hybrid": 3.5}], "agreement": {"margin": 0.02, "all methods": {"on_each_member's_sign": {"agree": 2, "disagree": 0}, "on_each_pair's_order": {"agree": 0, "disagree": 0, "too_close_to_tell": 1}}, "PBEsol against r²SCAN+rVV10": {"on_each_member's_sign": {"agree": 2, "disagree": 0}, "on_each_pair's_order": {"agree": 0, "disagree": 0, "too_close_to_tell": 1}, "mean_difference": -0.34, "mean_absolute_difference_as_percent_of_the_mean_size": 13.8, "mean_absolute_difference_in_changes_between_members_as_percent_of_their_mean_size": null}, "LDA against r²SCAN+rVV10": {"on_each_member's_sign": {"agree": 2, "disagree": 0}, "on_each_pair's_order": {"agree": 0, "disagree": 0, "too_close_to_tell": 1}, "mean_difference": -0.4, "mean_absolute_difference_as_percent_of_the_mean_size": 16.2, "mean_absolute_difference_in_changes_between_members_as_percent_of_their_mean_size": null}, "HSE06 against r²SCAN+rVV10": {"on_each_member's_sign": {"agree": 2, "disagree": 0}, "on_each_pair's_order": {"agree": 0, "disagree": 0, "too_close_to_tell": 1}, "mean_difference": 1.21, "mean_absolute_difference_as_percent_of_the_mean_size": 49.0, "mean_absolute_difference_in_changes_between_members_as_percent_of_their_mean_size": null}, "dielectric-dependent hybrid against r²SCAN+rVV10": {"on_each_member's_sign": {"agree": 2, "disagree": 0}, "on_each_pair's_order": {"agree": 0, "disagree": 0, "too_close_to_tell": 1}, "mean_difference": 1.04, "mean_absolute_difference_as_percent_of_the_mean_size": 42.3, "mean_absolute_difference_in_changes_between_members_as_percent_of_their_mean_size": null}}}]}